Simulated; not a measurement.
{"material": "amorphous SiO₂/largely crystalline HfO₂ with an oxide layer of 75% La and 25% Ac", "family": "dipole layers between amorphous silica and largely crystalline hafnia", "design": {"dopant": "Ac", "codopant": "La", "share": 75}, "added_cations_1e14_per_cm2": {"Ac": 1.81, "La": 5.44}, "method": "Learned potentials made this structure. NEP89 quenched the two films, and PET-MAD relaxed them, and then, with every mass set to 25 u, melted the middle of the stack at 5000 K, held it at 3200 K for 4.5 ps, cooled it to 1400 K in 9 ps and then to 100 K, and relaxed it. r²SCAN at 500 eV (PAW, Γ point, dipole correction) then relaxed it for up to 12 steps, towards 0.12 eV/Å. Atoms tagged 0 stayed where the potentials put them, and those tagged 2 moved as one body. The undoped stacks' and crystalline oxides' values were calculated beforehand in the DFT code, with the same PAW files. A threshold shift is the vacuum step of a blank, which is the same stack with a layer of HfO₂, less this stack's.", "check_against_measurements": "This method missed its check: for six elements, differences between mean shifts were 0.32 V off, where 0.25 was allowed and predicting no change gives 0.44. That supports a large change's direction, and not its size. The other quantities are unchecked. No measured shift was compared for Ac.", "limits": "There is no silicon channel, gate metal or fixed charge, and the layer was put at the interface by hand. The potentials have no explicit long-range electrostatics. PET-MAD's energies favour large dipoles more than r²SCAN's do, so it probably exaggerates differences between layers. The slab's free faces can set its gap. The melt's height is fixed by an assumed volume for each oxide, which the added thickness mostly repeats.", "note": "This is one small glass. Its step scatters from glass to glass by 0.6 to 1.2 V, depending on the layer, so only the mean of many is a prediction. A state's shares are as the DFT code divides it among the atoms, and another division would give other shares.", "zero_of_the_shifts": "The blank only adds HfO₂ to HfO₂, which should shift nothing, yet its vacuum step lies 0.26 ± 0.05 V from that of the stack with no layer, for an unknown cause. So the zero of these shifts is unsure by about that much, and those from the blank were mostly more negative than the measured ones.", "threshold_shift_of_all_cells_V": {"mean": -0.598, "standard_error": 0.068, "cells": 128, "mean_from_the_stack_with_no_layer": -0.333}, "r2SCAN": {"vacuum_step_hafnia_less_silica_eV": -1.12, "slab_gap_eV": 3.884, "highest_filled_state_shares": {"O": 0.93, "Si": 0.0, "Hf": 0.02, "La": 0.05, "Ac": 0.0}, "lowest_empty_state_shares": {"O": 0.42, "Si": 0.0, "Hf": 0.57, "La": 0.01, "Ac": 0.0}, "threshold_shift_V": 0.346, "largest_force_left_eV_per_angstrom": 0.1, "dopants": {"Ac": {"effective_coordination_number": 5.38, "oxygen_bond_angstrom": 2.526, "share_of_its_oxygens_on_Si": 0.58, "share_of_its_oxygens_on_Hf": 0.42}, "La": {"effective_coordination_number": 5.13, "oxygen_bond_angstrom": 2.43, "share_of_its_oxygens_on_Si": 0.39, "share_of_its_oxygens_on_Hf": 0.61}}, "Si_O_Si_bridges": 42, "oxygens_on_one_Si": 12, "O_O_bonds": 0}, "structure_from_the_learned_potentials": {"cell_angstrom": [10.5, 10.5, 30.0], "elements": "O O O O O O Si O O O O Si O Si O O O O O O Si Si O O O Si O O Si Si O O Si O O O Si Si O O O Si O Si O Si O O O O O Si Si Si O O Si Si O Si O Si O Si O O O Si O O O Si O O O Hf O O O Hf Hf Hf O O O Hf Hf O O O O O O O O O O O Hf O O Hf O Hf O Hf O O Hf Hf O O Hf O O Hf Hf Hf O O O O O Hf Hf Hf O O O O O O Hf O O O Hf Hf O O Hf Hf O O La La Ac Ac La La O O O La O O O La O O O O O O", "tags": "10001101011011010100010001101011110100110100101110011000110110110010001012112222121121221212222111111221211221212112211222212111121221121112221211111111111111111111", "positions_angstrom": [[10.467, 2.288, 16.554], [0.661, 9.747, 8.4], [6.392, 0.08, 6.135], [7.056, 6.276, 8.024], [9.779, 1.286, 12.68], [6.768, 3.965, 9.816], [3.548, 4.322, 8.646], [1.94, 1.554, 13.08], [1.014, 5.761, 5.777], [4.026, 9.773, 12.425], [3.505, 9.203, 20.399], [2.032, 4.522, 6.076], [3.757, 7.216, 11.739], [7.037, 10.071, 10.001], [0.21, 8.219, 6.282], [8.677, 2.182, 9.705], [8.786, 9.761, 7.124], [3.654, 5.365, 9.855], [6.623, 9.384, 8.549], [3.448, 2.837, 9.294], [7.683, 5.137, 8.955], [2.964, 8.619, 12.017], [4.848, 4.446, 7.677], [6.923, 8.059, 6.199], [3.56, 4.6, 5.424], [10.099, 6.492, 9.748], [4.954, 4.891, 12.202], [0.083, 6.417, 8.188], [1.597, 10.13, 9.718], [8.781, 2.547, 8.149], [6.405, 1.112, 10.349], [2.439, 4.985, 12.271], [2.334, 8.337, 14.888], [4.629, 0.451, 15.012], [0.452, 0.403, 6.021], [0.641, 3.226, 11.479], [10.4, 6.648, 6.578], [6.131, 1.59, 6.702], [0.79, 5.694, 10.462], [8.381, 3.88, 16.724], [1.228, 3.154, 5.627], [0.878, 4.793, 11.81], [7.602, 1.926, 7.261], [0.953, 1.858, 6.588], [9.73, 7.922, 10.419], [5.069, 4.354, 6.07], [8.676, 5.747, 10.043], [6.899, 8.786, 11.05], [7.596, 2.758, 12.072], [2.431, 1.623, 7.197], [10.278, 2.245, 7.642], [0.718, 1.688, 12.005], [8.426, 1.965, 13.271], [3.51, 1.493, 8.389], [5.62, 2.829, 5.75], [5.017, 1.381, 7.855], [9.671, 3.494, 15.795], [7.315, 2.557, 10.494], [8.871, 6.285, 6.092], [3.742, 5.615, 11.453], [0.946, 0.777, 10.666], [7.275, 6.494, 6.433], [10.309, 5.349, 12.835], [8.608, 8.776, 11.272], [2.263, 4.556, 7.688], [8.531, 4.134, 8.017], [8.64, 10.188, 10.386], [10.399, 9.663, 6.954], [6.222, 5.468, 5.678], [3.064, 0.186, 9.198], [8.798, 8.519, 12.833], [7.186, 9.444, 7.014], [9.098, 10.418, 18.715], [4.021, 10.298, 24.564], [4.011, 6.472, 20.88], [9.424, 9.707, 20.713], [9.257, 2.652, 22.562], [7.517, 7.858, 24.518], [7.523, 10.301, 24.567], [5.768, 3.899, 24.146], [5.325, 2.03, 19.426], [7.52, 1.241, 23.042], [0.282, 0.904, 20.892], [10.16, 6.192, 18.021], [4.019, 2.605, 24.514], [1.366, 5.866, 17.083], [4.023, 6.486, 23.041], [9.27, 0.122, 22.753], [5.044, 4.05, 19.76], [4.018, 5.049, 24.572], [2.377, 5.046, 18.909], [2.263, 2.645, 22.561], [0.523, 5.045, 24.576], [9.265, 7.899, 22.561], [5.772, 0.122, 22.749], [7.61, 6.286, 21.058], [5.678, 4.279, 16.425], [5.332, 6.1, 18.066], [1.698, 4.127, 20.561], [1.91, 0.342, 18.185], [4.331, 2.93, 14.434], [5.773, 9.15, 24.139], [5.766, 2.649, 22.558], [5.915, 6.01, 20.041], [7.518, 5.05, 24.576], [9.31, 6.083, 19.843], [5.739, 10.499, 19.007], [0.513, 2.603, 24.517], [9.267, 3.9, 24.151], [5.5, 9.576, 20.759], [5.772, 5.37, 22.757], [6.177, 8.063, 19.632], [7.52, 6.489, 23.046], [4.216, 1.023, 20.902], [7.088, 6.097, 14.936], [2.274, 9.147, 24.139], [0.524, 6.483, 23.044], [2.185, 0.423, 20.131], [0.74, 6.374, 20.883], [2.279, 7.894, 22.554], [7.513, 2.607, 24.519], [4.027, 7.856, 24.512], [9.272, 5.373, 22.764], [2.356, 7.55, 20.195], [4.02, 1.236, 23.039], [4.179, 4.442, 17.866], [8.983, 8.092, 19.588], [7.672, 5.24, 18.919], [10.31, 4.096, 20.063], [0.529, 7.854, 24.511], [8.961, 3.056, 14.378], [2.272, 5.367, 22.754], [9.271, 9.152, 24.144], [7.674, 7.63, 17.107], [1.197, 7.322, 15.615], [0.521, 10.294, 24.57], [7.145, 5.649, 16.971], [7.356, 9.229, 18.25], [7.516, 10.343, 20.988], [2.268, 0.119, 22.75], [0.519, 1.235, 23.044], [2.269, 3.899, 24.147], [0.942, 9.118, 20.105], [5.773, 7.898, 22.554], [0.523, 9.131, 17.644], [4.258, 1.631, 12.653], [2.5, 1.54, 15.868], [9.379, 6.734, 14.275], [9.31, 2.371, 18.791], [5.859, 9.253, 14.609], [0.12, 4.801, 15.685], [1.937, 8.344, 13.291], [6.905, 10.174, 16.536], [6.345, 1.966, 16.056], [3.869, 7.809, 15.029], [4.341, 2.344, 17.713], [2.021, 8.906, 10.699], [4.685, 5.245, 14.454], [2.925, 4.764, 16.324], [2.113, 7.519, 18.195], [1.911, 9.738, 15.608], [2.228, 2.465, 19.802], [7.299, 1.034, 13.961], [7.09, 2.248, 18.628]]}, "structure_after_r2SCAN": {"cell_angstrom": [10.5, 10.5, 30.0], "elements": "O O O O O O Si O O O O Si O Si O O O O O O Si Si O O O Si O O Si Si O O Si O O O Si Si O O O Si O Si O Si O O O O O Si Si Si O O Si Si O Si O Si O Si O O O Si O O O Si O O O Hf O O O Hf Hf Hf O O O Hf Hf O O O O O O O O O O O Hf O O Hf O Hf O Hf O O Hf Hf O O Hf O O Hf Hf Hf O O O O O Hf Hf Hf O O O O O O Hf O O O Hf Hf O O Hf Hf O O La La Ac Ac La La O O O La O O O La O O O O O O", "tags": "10001101011011010100010001101011110100110100101110011000110110110010001012112222121121221212222111111221211221212112211222212111121221121112221211111111111111111111", "positions_angstrom": [[10.359, 2.225, 16.436], [0.661, 9.747, 8.4], [6.392, 0.08, 6.135], [7.056, 6.276, 8.024], [9.738, 1.226, 12.61], [6.75, 3.966, 9.777], [3.548, 4.322, 8.646], [1.911, 1.501, 13.066], [1.014, 5.761, 5.777], [4.079, 9.643, 12.256], [3.37, 9.176, 20.13], [2.032, 4.522, 6.076], [3.808, 7.066, 11.796], [7.036, 10.063, 9.995], [0.21, 8.219, 6.282], [8.662, 2.171, 9.694], [8.786, 9.761, 7.124], [3.594, 5.409, 9.8], [6.623, 9.384, 8.549], [3.448, 2.837, 9.294], [7.683, 5.137, 8.955], [3.004, 8.494, 11.896], [4.848, 4.446, 7.677], [6.923, 8.059, 6.199], [3.56, 4.6, 5.424], [10.103, 6.477, 9.745], [4.878, 4.643, 12.049], [0.083, 6.417, 8.188], [1.635, 10.03, 9.694], [8.781, 2.547, 8.149], [6.396, 1.098, 10.33], [2.372, 4.91, 12.227], [2.224, 8.257, 14.693], [4.529, 0.36, 14.779], [0.452, 0.403, 6.021], [0.678, 3.088, 11.347], [10.4, 6.648, 6.578], [6.131, 1.59, 6.702], [0.757, 5.602, 10.419], [8.317, 3.903, 16.59], [1.228, 3.154, 5.627], [0.822, 4.658, 11.742], [7.602, 1.926, 7.261], [0.953, 1.858, 6.588], [9.761, 7.914, 10.416], [5.069, 4.354, 6.07], [8.658, 5.769, 10.037], [6.917, 8.785, 11.046], [7.593, 2.785, 12.008], [2.431, 1.623, 7.197], [10.278, 2.245, 7.642], [0.708, 1.586, 11.977], [8.342, 1.856, 13.148], [3.51, 1.493, 8.389], [5.62, 2.829, 5.75], [5.017, 1.381, 7.855], [9.566, 3.421, 15.671], [7.288, 2.56, 10.452], [8.871, 6.285, 6.092], [3.691, 5.489, 11.408], [0.962, 0.572, 10.725], [7.275, 6.494, 6.433], [10.189, 5.13, 12.733], [8.632, 8.787, 11.25], [2.263, 4.556, 7.688], [8.531, 4.134, 8.017], [8.646, 10.173, 10.326], [10.399, 9.663, 6.954], [6.222, 5.468, 5.678], [3.064, 0.186, 9.198], [8.81, 8.553, 12.81], [7.186, 9.444, 7.014], [8.958, 10.34, 18.456], [3.874, 10.284, 24.292], [3.859, 6.439, 20.623], [9.276, 9.66, 20.462], [9.11, 2.638, 22.29], [7.37, 7.844, 24.246], [7.376, 10.287, 24.294], [5.621, 3.885, 23.874], [5.255, 2.0, 19.214], [7.372, 1.227, 22.769], [0.116, 0.858, 20.622], [10.073, 6.152, 17.792], [3.871, 2.592, 24.241], [1.277, 5.782, 16.844], [3.876, 6.472, 22.768], [9.123, 0.108, 22.48], [4.913, 4.018, 19.533], [3.87, 5.035, 24.3], [2.256, 4.984, 18.643], [2.116, 2.631, 22.289], [0.376, 5.031, 24.304], [9.118, 7.885, 22.289], [5.625, 0.109, 22.477], [7.468, 6.288, 20.809], [5.614, 4.201, 16.26], [5.208, 6.072, 17.827], [1.58, 4.108, 20.311], [1.745, 0.256, 17.94], [4.425, 2.843, 14.313], [5.625, 9.137, 23.866], [5.619, 2.635, 22.286], [5.782, 5.975, 19.799], [7.371, 5.036, 24.304], [9.18, 6.034, 19.594], [5.606, 10.462, 18.74], [0.366, 2.589, 24.245], [9.12, 3.886, 23.879], [5.353, 9.547, 20.474], [5.624, 5.356, 22.484], [6.046, 8.034, 19.379], [7.373, 6.475, 22.774], [4.061, 1.011, 20.635], [6.849, 6.126, 14.749], [2.126, 9.134, 23.867], [0.377, 6.469, 22.772], [2.034, 0.375, 19.856], [0.61, 6.352, 20.629], [2.132, 7.881, 22.282], [7.365, 2.593, 24.247], [3.88, 7.842, 24.24], [9.124, 5.359, 22.492], [2.216, 7.528, 19.928], [3.872, 1.223, 22.767], [4.085, 4.378, 17.631], [8.871, 8.037, 19.361], [7.527, 5.21, 18.715], [10.182, 4.083, 19.849], [0.381, 7.84, 24.238], [8.759, 2.89, 14.344], [2.124, 5.353, 22.482], [9.124, 9.138, 23.872], [7.676, 7.57, 16.883], [1.077, 7.224, 15.37], [0.374, 10.28, 24.297], [7.032, 5.606, 16.775], [7.234, 9.164, 17.992], [7.374, 10.358, 20.735], [2.121, 0.105, 22.478], [0.372, 1.221, 22.771], [2.122, 3.885, 23.874], [0.798, 9.075, 19.857], [5.625, 7.884, 22.282], [0.351, 9.01, 17.38], [4.293, 1.53, 12.569], [2.399, 1.449, 15.721], [9.265, 6.626, 14.139], [9.25, 2.286, 18.626], [5.776, 9.101, 14.355], [0.054, 4.686, 15.487], [1.88, 8.322, 13.088], [6.785, 10.062, 16.274], [6.22, 1.868, 15.809], [3.75, 7.722, 14.844], [4.239, 2.288, 17.521], [2.14, 8.721, 10.511], [4.618, 5.193, 14.293], [2.847, 4.697, 16.082], [2.003, 7.47, 17.942], [1.779, 9.631, 15.432], [1.992, 2.423, 19.55], [7.166, 0.886, 13.678], [7.014, 2.198, 18.432]]}, "run_times": ["melt and quench of 2 cells with the learned potential PET-MAD, 64 runs (164 atoms): 1,995 to 6,386 s each on 4 vCPUs (AMD EPYC, Intel Xeon).", "r²SCAN relaxation, 128 runs (164 atoms): 280 to 3,078 s each on 16 vCPUs (AMD EPYC, Intel Xeon).", "HSE06 single point, 4 runs (164 atoms): 790 to 1,304 s each on 16 vCPUs (AMD EPYC, Intel Xeon)."]}